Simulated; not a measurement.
{"formula": "KCu(CO3)F", "space_group": "Pmc2_1", "property": "Bader charges", "method": {"name": "r²SCAN+U (U = 3 eV on Cu), with Bader's analysis of the density", "program": "our DFT code", "known_error": "In our tests on over 100 crystals, our DFT code's and VASP's mean charges of an element differed by 0.01 e in the median, and by about 0.3 e at most, in perchlorates, where our DFT code's match a calculation with all the electrons."}, "notes": ["Sites are numbered by element in the order of the structure's list, and are given only where an element's atoms differ by 0.05 e or more.", "A Bader charge is not an oxidation state: in a salt it's usually smaller, and in an alloy it also counts how the atoms share the space.", "Our own script averages the atoms' charges, and gives any maximum of the density on a bond between two like atoms of a non-metal or metalloid to those atoms.", "The remaining notes are on the crystal's structure and ground state.", "In our tests on ten oxides and oxychlorides of divalent Cu, the gap in r²SCAN with a U missed measured ones by 0.4 eV on average, and was from 1.0 too narrow to 0.4 too wide.", "r²SCAN+U can choose the wrong magnetic order, or give one to a crystal that really has none."], "values": {"mean_charges_e": {"K": 0.88, "Cu": 1.32, "C": 2.36, "O": -1.27, "F": -0.76}, "charges_of_unlike_sites_e": {"O1": -1.25, "O2": -1.3, "O3": -1.24}, "mean_basin_volumes_Å3": {"K": 18.0, "Cu": 10.2, "C": 3.6, "O": 14.4, "F": 14.5}}, "structure": {"cell": {"a": 3.988, "b": 5.007, "c": 8.982}, "sites": [["K", "2a", 0, 0.2104, 0], ["Cu", "2b", 0.5, 0.2856, 0.3446], ["C", "2b", 0.5, 0.2829, 0.664], ["O", "2b", 0.5, 0.1441, 0.543], ["O", "2b", 0.5, 0.1678, 0.7894], ["O", "2b", 0.5, 0.4585, 0.1536], ["F", "2a", 0, 0.3093, 0.3509]], "relaxed_in": "r²SCAN+U (U = 3 eV on Cu)", "starting_structure": "a measured one from the Crystallography Open Database"}, "ground_state": {"method": "r²SCAN+U", "program": "our DFT code", "energy_above_hull_meV_per_atom": 0, "magnetic_order": "antiferromagnetic"}, "run_times": {"this_property": ["Our DFT code, r²SCAN+U single point with Bader charges (28 atoms, 108 k-points, spin-polarised): 42 s on 16 vCPUs (AMD EPYC)."]}}